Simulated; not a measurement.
{"formula": "Cs2NaBiBr6", "space_group": "Fm-3m", "property": "spin–orbit splittings at the band edges", "method": {"name": "r²SCAN with spin–orbit coupling", "program": "dft", "known_error": "In our tests on 11 semiconductors with no atom heavier than tellurium, r²SCAN's split-off energies were typically 5% under the measured ones (in Carrier and Wei, arXiv:cond-mat/0403409), while its gaps are usually too narrow, and its spin splittings have had only one test against measurement (Sakano et al., arXiv:1205.3005)."}, "notes": ["The bands, and so the gap, were made self-consistent with spin–orbit coupling, with no atom moved.", "The crystal has an inversion, which with time reversal keeps every level twofold, so no band's spins are split.", "The remaining notes are on the crystal's structure and ground state.", "Without spin–orbit coupling, the gap in r²SCAN+rVV10 of a compound of Pb, Bi or Po can be far wider than the real one, as it is in PbTe and Bi₂Te₃.", "With spin–orbit coupling a gap in r²SCAN+rVV10 is usually too narrow, so it needn't be nearer the real one than the gap without."], "values": {"r²SCAN_gap_without_the_coupling_eV": 3.49, "r²SCAN_gap_with_the_coupling_eV": 2.72, "valence_top_at": "W", "conduction_bottom_at": "Γ", "valence_spin_splitting_meV": 0, "valence_spin_splitting_coefficient_α_eV_Å": 0, "conduction_spin_splitting_meV": 0, "conduction_spin_splitting_coefficient_α_eV_Å": 0}, "structure": {"cell": {"a": 11.333}, "sites": [["Cs", "8c", 0.25, 0.25, 0.25], ["Na", "4a", 0, 0, 0], ["Bi", "4b", 0.5, 0.5, 0.5], ["Br", "24e", 0.2501, 0, 0]], "relaxed_in": "r²SCAN+rVV10", "starting_structure": "a calculated one from the Materials Project"}, "ground_state": {"method": "r²SCAN+rVV10", "program": "dft", "energy_above_hull_meV_per_atom": 8, "magnetic_order": "none"}, "notes_on_the_results": {"notes": ["Without the coupling, the conduction edge at L has three levels within 1.17 eV. With it, the second pair of levels there lies 1.68 eV higher than the first, and the third 2.32 eV higher. The closest fit to one threefold level has a split-off energy of 1.71 eV. That doesn't count as a value, since levels so far apart may be unrelated, and fit by chance.", "Without the coupling, the valence edge isn't a threefold level that lies clear of the other bands, so it gets no split-off energy."]}, "run_times": {"this_property": ["r²SCAN single point, 2 runs (10 atoms): 7 s (3×3×3 k-mesh) and 10 s (5×5×5 k-mesh) on 4 vCPUs (Intel Xeon).", "r²SCAN single point with band energies, 2 runs (10 atoms, 3×3×3 k-mesh): 15 s (bands at 21 k-points) and 19 s (bands at 22 k-points) on 4 vCPUs (Intel Xeon).", "r²SCAN+SOC single point with band energies (10 atoms, 3×3×3 k-mesh, with a search for the band edges over many further k-points): 11 s on 16 vCPUs (Intel Xeon).", "Together these used 6.3 vCPU-minutes."]}}